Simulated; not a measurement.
{"formula": "Ca2Cu", "space_group": "Pnma", "property": "electric field gradients and quadrupole couplings", "method": {"name": "r²SCAN+rVV10", "program": "dft", "known_error": "In our tests on 74 crystals, 83 quadrupole couplings of various elements lay typically 10% from the measured ones, and within 25% four times in five, though small ones can be far off."}, "notes": ["The gradients are for atoms at rest. Vzz is the tensor's principal value of largest size. A coupling is the size of eQVzz/h, for the isotope's tabulated quadrupole moment Q (Stone, IAEA, INDC(NDS)-0833, 2021). A site's number counts its element's sites in the structure's order."], "caution": "Some of these results are doubtful; see the notes after them.", "structure": {"cell": {"a": 6.051, "b": 4.129, "c": 14.455}, "sites": [["Ca", "4c", 0.1324, 0.25, 0.1646], ["Ca", "4c", 0.365, 0.25, 0.9091], ["Cu", "4c", 0.3953, 0.25, 0.5153]], "relaxed_in": "r²SCAN+rVV10", "starting_structure": "a calculated one from the Materials Project"}, "values": {"sites": {"Ca1": {"Vzz_1e21_V_per_m2": 1.74, "asymmetry": 0.85, "isotope": "43Ca", "quadrupole_coupling_size_MHz": 1.72, "highest_NQR_line_MHz": 0.34}, "Ca2": {"Vzz_1e21_V_per_m2": 1.45, "asymmetry": 0.73, "isotope": "43Ca", "quadrupole_coupling_size_MHz": 1.43, "highest_NQR_line_MHz": 0.29}, "Cu": {"Vzz_1e21_V_per_m2": 3.08, "asymmetry": 0.57, "Vzz_axis": "at 87° to its shortest bond (to Cu)", "isotope": "63Cu", "quadrupole_coupling_size_MHz": 16.4, "highest_NQR_line_MHz": 8.63}}}, "ground_state": {"method": "r²SCAN+rVV10", "program": "dft", "energy_above_hull_meV_per_atom": 0, "magnetic_order": "none"}, "notes_on_the_results": {"notes": ["By Löwdin's projections, Cu's d orbitals hold 9.78 electrons, and dxy + dx²−y² − (dxz + dyz)/2 − dz² is 0.00, with z along the axis of Vzz. These counts move charge from anions to cations, so they compare only between sites with like neighbours, and to about 0.03 electron. A positive imbalance makes Vzz more positive, but uneven p orbitals, which aren't counted, often outweigh it.", "At Ca1 and Ca2, a coarser mesh of k-points may change the gradient by up to a quarter, or by 0.04 × 10²¹ V/m² where it is small.", "Where the asymmetry is near 1, Vzz's sign and axis say little."]}, "run_times": {"this_property": ["r²SCAN+rVV10 single point with electric field gradients, 2 runs (12 atoms): 10 s (252 k-points) and 16 s (528 k-points) on 16 vCPUs (AMD EPYC).", "r²SCAN+rVV10 single point (12 atoms, 252 k-points): 13 s on 16 vCPUs (AMD EPYC).", "Together these used 10 vCPU-minutes."]}}